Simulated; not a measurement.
{"formula": "AgSn2TeS3", "space_group": "R-3m", "property": "band gap", "method": {"name": "HSE06, without phonons or spin–orbit coupling, but for the values that name the coupling", "program": "dft", "known_error": "In our tests on 80 compounds of Cu or Ag, HSE06 missed the measured gap by 0.35 eV on average, and was usually too narrow."}, "notes": ["HSE06's band edges were sought on its k-mesh, at points where the ground state's bands lie at or near their edges, and where its own levels pointed to a narrower gap. So a place that symmetry doesn't fix is usually taken from those bands, and is only rough.", "The change that spin–orbit coupling makes to the gap is from HSE06 made self-consistent with it.", "Coordinates of k are in the reciprocal axes of the conventional cell."], "values": {"band_gap_eV": 0.48, "gap_type": "indirect", "valence_top_at": "near k = (0.14, 0.11, 1.49)", "conduction_bottom_at": "Γ", "least_direct_gap_eV": 1.05, "least_direct_gap_at": "zone-boundary point k = (0, 0, 1.5)", "band_gap_with_spin_orbit_eV": 0.49, "least_direct_gap_with_spin_orbit_eV": 1.03}, "structure": {"cell": {"a": 7.841, "c": 20.267}, "sites": [["Ag", "6c", 0, 0, 0.4261], ["Sn", "3a", 0, 0, 0], ["Sn", "9d", 0.5, 0, 0.5], ["Te", "6c", 0, 0, 0.2597], ["S", "18h", 0.153, 0.847, 0.0982]], "relaxed_in": "r²SCAN+rVV10", "starting_structure": "a calculated one from the Alexandria database"}, "ground_state": {"method": "r²SCAN+rVV10", "program": "dft", "energy_above_hull_meV_per_atom": 60, "band_gap_eV": 0.1, "band_gap_with_spin_orbit_eV": 0.12, "magnetic_order": "none"}, "run_times": {"this_property": ["HSE06 single point with band energies, 2 runs (14 atoms): 23 s (16 k-points, bands at 2 k-points) and 53 s (50 k-points, bands at 3 k-points) on 16 vCPUs (AMD EPYC).", "HSE06 single point (14 atoms, 50 k-points): 90 s on 16 vCPUs (AMD EPYC).", "HSE06+SOC single point with band energies (14 atoms, 16 k-points, bands at 2 k-points): 1.8 min on 32 vCPUs (AMD EPYC).", "Together these used 1.7 vCPU-hours."]}}